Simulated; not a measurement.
{"formula": "CuBS2", "space_group": "I-42d", "property": "phonon-limited carrier mobility", "of": {"carriers": "electrons"}, "method": {"name": "Iterated Boltzmann equation with all phonons and electron–phonon matrix elements in PBEsol at the structure given, dipoles and quadrupoles included, on bands that our own script fitted to HSE06's, with spin–orbit coupling in the bands but not in the permittivities", "program": "ABINIT 10.8.3, and our DFT code for HSE06's bands", "known_error": "It leaves out defects, dopants and two-phonon scattering, and in our tests on ten mobilities it gave 0.7 to 3.2 times the measured value, and typically 1.7 times."}, "notes": ["The conductivity mass is the harmonic mean over three axes.", "Values without an axis are means over directions.", "The acoustic phonons' share is that of the resistivity's mean over directions, on the coarser mesh of wavevectors.", "The remaining notes are on the crystal's structure and ground state.", "r²SCAN puts Cu's and Ag's filled d levels too high, so such a compound's gap is typically 0.6 to 1.1 eV too narrow, and can close."], "caution": "Some of these results are doubtful; see the notes after them.", "structure": {"cell": {"a": 4.988, "c": 9.041}, "sites": [["Cu", "4a", 0, 0, 0], ["B", "4b", 0, 0, 0.5], ["S", "8d", 0.303, 0.25, 0.125]], "relaxed_in": "r²SCAN", "starting_structure": "a calculated one from the Materials Project"}, "values": {"drift_mobility_300K_cm2_per_V_s": 820, "drift_mobility_by_axis_300K_cm2_per_V_s": {"a": 960, "c": 540}, "weighted_mobility_300K_cm2_per_V_s": 230, "diffusion_coefficient_300K_cm2_per_s": 21, "momentum_relaxation_time_300K_fs": 200, "acoustic_branches_share_of_resistance_to_nearest_5_percent": 30, "conductivity_mass_300K_in_electron_masses": 0.43, "conductivity_mass_by_axis_300K_in_electron_masses": {"a": 0.36, "c": 0.64}, "density_of_states_mass_of_all_valleys_300K_in_electron_masses": 0.43, "effective_density_of_states_300K_1e19_per_cm3": 0.7, "modelled_seebeck_coefficient_at_1e18_per_cm3_300K_microvolt_per_K": -340, "modelled_highest_power_factor_300K_microwatt_per_cm_K2": 26, "electronic_permittivity": 7.3, "static_permittivity": 8.5, "highest_phonon_energy_meV": 86}, "ground_state": {"method": "r²SCAN", "program": "our DFT code", "energy_above_hull_meV_per_atom": 0, "magnetic_order": "none"}, "notes_on_the_results": {"notes": ["The electrons lie in one valley at Γ. The band's next minimum is 0.31 eV further from the gap, in four valleys near k = (0.25, 0, 1) in the cell's reciprocal vectors. The valleys' places and number are PBEsol's.", "The permittivities are PBEsol's, with its gap widened by 1.16 eV, as much as HSE06 widens it between PBEsol's edges. 1/ε∞ − 1/ε₀, together with the polar phonons' energy, sets how strongly those of long wavelength scatter. At shorter wavelengths the scattering keeps more of PBEsol's own screening.", "The Seebeck coefficient and the power factor are from a model with these carriers alone, in which the conductivity is a power of the energy, fitted to the Boltzmann equation's solution. The power factor is the highest within the doping that the model covers, at about 8 × 10¹⁸ per cm³. The model leaves out scattering by dopants, screening by their carriers, and phonon drag. In our tests on 19 samples of seven crystals, within the doping that it covers, it gave 0.3 to 1.4 times the measured Seebeck coefficients, and typically 0.8 times. It gave 1.2 to 6 times four measured power factors. With a third as many wavevectors the power factor is 16% higher.", "With PBEsol's own bands (conductivity mass 0.47 mₑ) and electronic permittivity (8.7), the mobility would be about the same. With a third as many wavevectors for the carriers, the mobility is 16% higher, so a finer mesh would probably lower it further. That is for the mean. The coarser mesh gives 1,100 in the basal plane and 610 along c."]}, "run_times": {"this_property": ["ABINIT, PBEsol search for band valleys with its ground state (8 atoms, bands with spin–orbit coupling): 44 min on 32 vCPUs (Intel Xeon).", "ABINIT, PBEsol DFPT electron–phonon coupling with its ground state and iterative Boltzmann mobilities (8 atoms, 4×4×4 q-mesh, k-meshes up to 50×50×50 near the band edge, bands with spin–orbit coupling): 4.4 h on 60 vCPUs (AMD EPYC)."]}}